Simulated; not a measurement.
{"formula": "CsCu3S2", "space_group": "P-3m1", "property": "relaxed structure and formation energy", "method": {"name": "r²SCAN+rVV10", "program": "dft", "known_error": "On compounds with a large volume per atom in our tests, it missed measured formation enthalpies by 0.06 eV per atom and volumes by 1.7% on average. Its competing phases and elements may have used one too. Put on one zero, their energies agreed within 0.13 meV per atom in nine of ten, but about one magnetic run in fifty ended in another state."}, "notes": ["A learned potential took the relaxation's first steps, and DFT finished it. No distortion of lower symmetry was looked for, except any that an order of spins or orbitals brings, so the crystal may be unstable against one.", "The hull is built from a list of measured and predicted phases of these elements, in the same method. Most of those were relaxed by a learned potential and then loosely by DFT, which in a few left the potential's cell as it was.", "In our tests the cohesive energies of 22 transition metals missed by 0.4 eV per atom on average, and a compound carries its elements' errors in proportion.", "The formation energy is relative to bcc Cs, fcc Cu and orthorhombic S₈.", "r²SCAN+rVV10 puts Cu's and Ag's filled d levels too high, so such a compound's gap is typically 0.6 to 1.1 eV too narrow, and can close."], "structure": {"cell": {"a": 5.278, "c": 6.517}, "sites": [["Cs", "1a", 0, 0, 0], ["Cu", "3f", 0.5, 0, 0.5], ["S", "2d", "1/3", "2/3", 0.2657]], "relaxed_in": "r²SCAN+rVV10", "before_relaxation": {"source": "a calculated one from the Materials Project", "space_group": "P-3m1", "cell": {"a": 5.359, "c": 6.537}, "sites": [["Cs", "1a", 0, 0, 0], ["Cu", "3f", 0.5, 0, 0.5], ["S", "2d", "1/3", "2/3", 0.27]]}}, "values": {"formation_energy_eV_per_atom": -0.59, "energy_above_hull_meV_per_atom": 15, "cohesive_energy_eV_per_atom": 3.81, "band_gap_eV": 1.64, "gap_is_direct": false, "least_direct_gap_eV": 1.89, "density_g_per_cm3": 4.09, "volume_Å3_per_atom": 26.2, "magnetic_order": "none", "dimensions_of_bonding": 3, "is_polar": false, "nearest_neighbours_Å": {"Cu–S": 2.16, "Cs–S": 3.5}, "neighbours": {"Cs": "6 S at 3.50 Å [CsS₆ octahedron, angles 82 to 98°]", "Cu": "2 S at 2.16 Å (180° apart) and 4 Cu at 2.64 Å", "S": "3 Cu at 2.16 Å and 3 Cs at 3.50 Å [SCu₃Cs₃ octahedron, angles 75 to 98°]"}, "lowest_mixture_of_other_formulas": [{"formula": "CsCu2S2", "space_group": "I4/mmm", "share_of_atoms": 0.833, "formation_energy_eV_per_atom": -0.726, "structure_is_by_analogy": true}, {"formula": "Cu", "share_of_atoms": 0.167}], "energy_above_that_mixture_meV_per_atom": 15}, "notes_on_the_results": {"notes": ["Another structure of this formula, one built by analogy in space group C2/m, lies 2 meV per atom above the crystal, which counts as a tie, and its volume is about 27% smaller.", "The relaxed crystal is itself among the listed phases, one from the Materials Project, and the Materials Project or the COD lists a sample in its space group.", "No moments survive from a start with parallel spins.", "The band gap is indirect, from A to M. The least direct gap lies at A."]}, "run_times": {"relaxation_and_ground_state": ["r²SCAN+rVV10 single point, 2 runs (6 atoms): 4 s (72 k-points, spin-polarised) and 4 s (288 k-points) on 4 vCPUs (AMD EPYC 9R45).", "r²SCAN+rVV10 relaxation (6 atoms, 72 k-points, 6 steps): 9 s on 4 vCPUs (Intel Xeon Platinum 8375C).", "r²SCAN+rVV10 single point with band energies (6 atoms, 72 k-points, bands at 78 k-points): 3 s on one H100 GPU.", "r²SCAN+rVV10 single point with band energies (6 atoms, 72 k-points, bands at 22 k-points): 6 s on 4 vCPUs (Intel Xeon 6975P-C).", "Together these used 92 vCPU-seconds and 3 s of an H100."]}}